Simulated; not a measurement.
{"material": "amorphous Hf₀.₇Mg₀.₃O₁.₇ on 4H-SiC", "family": "amorphous insulators on GaN and silicon carbide", "design": {"channel": "4H-SiC", "host": "Hf", "guest": "Mg", "share": 0.3, "nitrogen": 0}, "what": "one cell of amorphous Hf₀.₇Mg₀.₃O₁.₇", "formula": "Hf28Mg12O68", "method": "Quenched from the melt with the learned potential PET-MAD, which also gave the vibrations, and relaxed with its cell in r²SCAN (our DFT code). The gap with vibrations is from one snapshot, so its difference from the gap at rest is noisy. A gap is at Γ. It passes over one filled level for every 20 anions, and up to as many empty ones that are spread over fewer than ten atoms. The optical permittivity is from r²SCAN in VASP.", "check_against_measurements": {"summary": "Barriers for holes were compared with 18 photoemission values from three groups, mostly of simple oxides on GaN. A change of insulator within one group's values was 0.63 eV off, against 1.03 eV for predicting no change, but among the metal oxides alone it was hardly better than predicting no change. Barriers for electrons failed the same check (1.6 eV off, no better than no change), and oxynitrides, the interface's own dipole and the other properties are unchecked.", "properties": {"barrier for holes": {"bar": "missed, with an error in a change of 0.63 eV, where 0.5 was allowed and predicting no change gives 1.03", "least_change_taken_as_resolved": "0.65 eV"}}, "failed": {"barrier for electrons": "an error in a change of 1.63 eV, against a bar of 0.50 and 1.60 for predicting no change"}}, "known_limit": "Against 12 measured cases on GaN and SiC, ten of this method's conduction edges were within about 0.8 eV, as often high as low. MgO's was about 3 eV too low, and that of an oxide of Al and Ti 1.5 eV too high. So a change in the barrier for electrons between insulators was no better than predicting none.", "caveats": ["By our own rule, a cell is partly crystallised if its cations' strongest Bragg peak is over half a perfect crystal's. Glassy ones have 0.15 to 0.4 of it, and some lie between.", "The hybrid's gaps of these glasses can miss those of real films by about 2 eV either way. Silica's is 9.9 eV against a measured 8.9 (Afanas'ev and Stesmans, 2000), and MgO's barriers on GaN are 2.3 eV for holes and 0.1 for electrons, against a measured 1.2 and 2.8 (Supardan and colleagues, 2019)."], "quench_ps": 14.4, "partly_crystallised": false, "density_g_cm3": 7.942, "optical_permittivity_zz": 3.899, "gap_ev": {"r2scan": 4.768, "hse06": 5.86, "dielectric_dependent_pbe0": 6.678, "dielectric_dependent_pbe0_with_vibrations": 6.276}, "cations": {"Hf": {"anions_around": 6.393, "median_bond_angstrom": 2.1}, "Mg": {"anions_around": 5.333, "median_bond_angstrom": 2.053}}, "largest_force_left_ev_angstrom": 0.036, "structure_from_learned_potential": {"lattice_angstrom": [[11.036, 0.0, 0.0], [0.0, 11.036, 0.0], [0.0, 0.0, 11.036]], "sites_fractional": [["O", 0.5916, 0.1725, 0.9489], ["Hf", 0.2868, 0.3154, 0.1258], ["O", 0.1149, 0.292, 0.0146], ["O", 0.6495, 0.4149, 0.0258], ["Hf", 0.7257, 0.5713, 0.0776], ["Hf", 0.4658, 0.5882, 0.6579], ["O", 0.4631, 0.294, 0.7597], ["O", 0.3032, 0.5535, 0.764], ["Hf", 0.6252, 0.7328, 0.8467], ["O", 0.559, 0.3554, 0.3821], ["O", 0.6887, 0.3129, 0.7993], ["Mg", 0.8101, 0.7919, 0.3431], ["Hf", 0.9292, 0.5595, 0.8336], ["O", 0.881, 0.5066, 0.1336], ["O", 0.6554, 0.1964, 0.5824], ["O", 0.0108, 0.3567, 0.2868], ["Hf", 0.9645, 0.3426, 0.1188], ["Hf", 0.5423, 0.1512, 0.4329], ["O", 0.5193, 0.9792, 0.5], ["O", 0.7208, 0.8702, 0.9252], ["O", 0.4739, 0.2843, 0.1306], ["O", 0.4948, 0.9488, 0.083], ["O", 0.2331, 0.9317, 0.0251], ["O", 0.6056, 0.7334, 0.6673], ["O", 0.2719, 0.6824, 0.0047], ["Hf", 0.554, 0.1173, 0.1259], ["Mg", 0.0155, 0.287, 0.8487], ["O", 0.6416, 0.5389, 0.2422], ["O", 0.2003, 0.8217, 0.8033], ["O", 0.1929, 0.2907, 0.6617], ["O", 0.1984, 0.7079, 0.3646], ["O", 0.5365, 0.5576, 0.8284], ["O", 0.5748, 0.7052, 0.0429], ["Hf", 0.5869, 0.1442, 0.765], ["Mg", 0.5143, 0.672, 0.256], ["Mg", 0.7642, 0.2704, 0.9579], ["O", 0.4303, 0.0809, 0.2787], ["O", 0.9969, 0.9477, 0.9932], ["O", 0.7242, 0.0296, 0.7419], ["O", 0.6497, 0.1586, 0.2805], ["Mg", 0.8018, 0.0573, 0.5708], ["O", 0.9273, 0.2546, 0.6453], ["Hf", 0.3485, 0.8909, 0.7145], ["Mg", 0.3496, 0.2133, 0.6614], ["O", 0.0549, 0.4635, 0.507], ["O", 0.0038, 0.802, 0.5086], ["O", 0.1969, 0.975, 0.3176], ["O", 0.8946, 0.1487, 0.9106], ["Hf", 0.2471, 0.6433, 0.1982], ["Hf", 0.1077, 0.0964, 0.0132], ["O", 0.1227, 0.1327, 0.8318], ["Mg", 0.4075, 0.7973, 0.0094], ["Hf", 0.0864, 0.1269, 0.6515], ["Hf", 0.1794, 0.4712, 0.6447], ["O", 0.2665, 0.1338, 0.1068], ["O", 0.3526, 0.413, 0.9703], ["Hf", 0.5186, 0.3884, 0.9009], ["Mg", 0.3388, 0.6564, 0.4467], ["O", 0.7604, 0.9046, 0.4901], ["Hf", 0.9403, 0.6117, 0.5096], ["O", 0.7262, 0.0259, 0.1159], ["O", 0.8122, 0.4143, 0.4624], ["Hf", 0.3227, 0.9651, 0.1883], ["Mg", 0.6281, 0.3499, 0.2112], ["O", 0.3741, 0.7835, 0.1961], ["O", 0.9578, 0.6742, 0.3341], ["O", 0.3827, 0.2135, 0.4895], ["Hf", 0.1074, 0.805, 0.9665], ["Hf", 0.6072, 0.8244, 0.4965], ["O", 0.1833, 0.4883, 0.1197], ["O", 0.8044, 0.7362, 0.1405], ["Hf", 0.844, 0.0998, 0.2423], ["O", 0.8976, 0.4008, 0.9225], ["O", 0.3753, 0.5533, 0.2867], ["O", 0.7979, 0.2677, 0.1413], ["Hf", 0.2142, 0.5254, 0.9307], ["Hf", 0.0687, 0.8399, 0.337], ["Mg", 0.9631, 0.6533, 0.1595], ["Hf", 0.0608, 0.8335, 0.6773], ["Hf", 0.9725, 0.2997, 0.4447], ["Hf", 0.655, 0.5124, 0.4289], ["O", 0.3363, 0.5012, 0.5408], ["O", 0.3718, 0.7521, 0.601], ["O", 0.0984, 0.7672, 0.1588], ["O", 0.9551, 0.8035, 0.8216], ["Hf", 0.672, 0.8556, 0.1122], ["O", 0.0914, 0.4508, 0.8091], ["O", 0.6285, 0.8154, 0.2935], ["Hf", 0.7606, 0.3587, 0.6428], ["O", 0.0568, 0.6402, 0.6656], ["O", 0.0461, 0.6279, 0.9645], ["O", 0.9152, 0.93, 0.2835], ["O", 0.8535, 0.5169, 0.6725], ["Hf", 0.8615, 0.9787, 0.8562], ["O", 0.9981, 0.1453, 0.1566], ["O", 0.5217, 0.6505, 0.4492], ["O", 0.266, 0.3079, 0.2986], ["O", 0.8586, 0.1558, 0.4158], ["Mg", 0.382, 0.3928, 0.3975], ["O", 0.1007, 0.1715, 0.4742], ["O", 0.9537, 0.9961, 0.6819], ["Mg", 0.2496, 0.1499, 0.3792], ["O", 0.6058, 0.4713, 0.6031], ["O", 0.4583, 0.8192, 0.8432], ["O", 0.1918, 0.9733, 0.6283], ["O", 0.4267, 0.0582, 0.7271], ["O", 0.7697, 0.6234, 0.9012], ["O", 0.7644, 0.6598, 0.4677]]}, "structure_after_r2scan": {"lattice_angstrom": [[11.041, 0.162, 0.169], [0.162, 10.783, 0.234], [0.169, 0.234, 11.209]], "sites_fractional": [["O", 0.5804, 0.1873, 0.9553], ["Hf", 0.2832, 0.3131, 0.1455], ["O", 0.1131, 0.2964, 0.0117], ["O", 0.6426, 0.4201, 0.0306], ["Hf", 0.7341, 0.5696, 0.0678], ["Hf", 0.4576, 0.5762, 0.6675], ["O", 0.4682, 0.3135, 0.7586], ["O", 0.2991, 0.5363, 0.7715], ["Hf", 0.6192, 0.7364, 0.8398], ["O", 0.5712, 0.3662, 0.3858], ["O", 0.6938, 0.3196, 0.802], ["Mg", 0.8051, 0.7694, 0.3065], ["Hf", 0.9345, 0.5782, 0.8259], ["O", 0.8807, 0.5043, 0.1445], ["O", 0.6542, 0.205, 0.5878], ["O", 0.0228, 0.3456, 0.2754], ["Hf", 0.9596, 0.338, 0.1169], ["Hf", 0.5593, 0.1171, 0.453], ["O", 0.4704, 0.9421, 0.5247], ["O", 0.7194, 0.8748, 0.9172], ["O", 0.4706, 0.2883, 0.152], ["O", 0.4928, 0.9555, 0.0801], ["O", 0.2374, 0.9293, 0.0241], ["O", 0.5993, 0.7372, 0.6619], ["O", 0.2747, 0.6707, 0.0019], ["Hf", 0.5498, 0.1188, 0.1397], ["Mg", 0.0037, 0.2887, 0.8532], ["O", 0.6517, 0.5488, 0.2385], ["O", 0.204, 0.8225, 0.7975], ["O", 0.1976, 0.2889, 0.6607], ["O", 0.1978, 0.6981, 0.3644], ["O", 0.5334, 0.5622, 0.8332], ["O", 0.5756, 0.7077, 0.0364], ["Hf", 0.5908, 0.1517, 0.7725], ["Mg", 0.5147, 0.674, 0.2484], ["Mg", 0.7599, 0.2755, 0.9634], ["O", 0.4294, 0.0624, 0.2871], ["O", 0.0036, 0.9443, 0.9795], ["O", 0.7307, 0.0371, 0.7414], ["O", 0.6448, 0.1512, 0.2922], ["Mg", 0.8088, 0.0784, 0.5747], ["O", 0.924, 0.2522, 0.6386], ["Hf", 0.3662, 0.8981, 0.6873], ["Mg", 0.3628, 0.2275, 0.6609], ["O", 0.0598, 0.4645, 0.5065], ["O", 0.0044, 0.803, 0.5075], ["O", 0.1925, 0.9677, 0.3192], ["O", 0.8837, 0.1509, 0.9066], ["Hf", 0.2503, 0.6362, 0.1997], ["Hf", 0.112, 0.0933, 0.0121], ["O", 0.1167, 0.1351, 0.834], ["Mg", 0.4014, 0.8027, 0.0021], ["Hf", 0.0916, 0.1323, 0.6535], ["Hf", 0.179, 0.4722, 0.6453], ["O", 0.2642, 0.1327, 0.1117], ["O", 0.3496, 0.3997, 0.9805], ["Hf", 0.5155, 0.3862, 0.9103], ["Mg", 0.3402, 0.6493, 0.4474], ["O", 0.6988, 0.9754, 0.4814], ["Hf", 0.938, 0.6126, 0.5102], ["O", 0.7224, 0.0305, 0.1175], ["O", 0.8236, 0.4358, 0.4635], ["Hf", 0.3213, 0.9618, 0.1909], ["Mg", 0.6252, 0.3566, 0.2154], ["O", 0.3729, 0.7779, 0.1878], ["O", 0.9573, 0.6657, 0.3318], ["O", 0.3999, 0.201, 0.4947], ["Hf", 0.1204, 0.8004, 0.9606], ["Hf", 0.6085, 0.8165, 0.4906], ["O", 0.1808, 0.484, 0.1284], ["O", 0.8094, 0.7385, 0.128], ["Hf", 0.8358, 0.0969, 0.249], ["O", 0.8923, 0.4108, 0.9343], ["O", 0.3804, 0.5438, 0.2863], ["O", 0.7905, 0.2686, 0.1468], ["Hf", 0.2066, 0.5095, 0.9355], ["Hf", 0.0648, 0.8338, 0.3343], ["Mg", 0.9719, 0.6464, 0.1548], ["Hf", 0.0712, 0.8312, 0.6726], ["Hf", 0.9807, 0.3046, 0.4375], ["Hf", 0.6565, 0.517, 0.4234], ["O", 0.3422, 0.4881, 0.5463], ["O", 0.3578, 0.7301, 0.6084], ["O", 0.1015, 0.7649, 0.1583], ["O", 0.9561, 0.7901, 0.8124], ["Hf", 0.6687, 0.8591, 0.0977], ["O", 0.0853, 0.4485, 0.8084], ["O", 0.6294, 0.8204, 0.2824], ["Hf", 0.7614, 0.3674, 0.6437], ["O", 0.0598, 0.6371, 0.6626], ["O", 0.0462, 0.6241, 0.9673], ["O", 0.904, 0.9221, 0.289], ["O", 0.8544, 0.5249, 0.6746], ["Hf", 0.8658, 0.9786, 0.8525], ["O", 0.9891, 0.1351, 0.147], ["O", 0.52, 0.6579, 0.4361], ["O", 0.2704, 0.2984, 0.3146], ["O", 0.8643, 0.1652, 0.4106], ["Mg", 0.3923, 0.3795, 0.4022], ["O", 0.1067, 0.173, 0.4777], ["O", 0.9611, 0.995, 0.6808], ["Mg", 0.2647, 0.1331, 0.3964], ["O", 0.6109, 0.4796, 0.6], ["O", 0.456, 0.8291, 0.8363], ["O", 0.2027, 0.9782, 0.6235], ["O", 0.4386, 0.0688, 0.7281], ["O", 0.7692, 0.6295, 0.8936], ["O", 0.7603, 0.6867, 0.4668]]}, "run_times": ["r²SCAN and HSE06 on the channel's crystal in our DFT code (8 atoms): 8 s on 16 vCPUs (Intel Xeon).", "melt, quench and vibrations of the glass with PET-MAD, 6 runs (108 atoms): 838 to 2,374 s each on 4 vCPUs (AMD EPYC, Intel Xeon).", "r²SCAN relaxation of the glass in our DFT code, 6 runs (108 atoms): 96 to 877 s each on 16 vCPUs (AMD EPYC).", "levels of the glass in our DFT code, once with HSE06 and twice with dielectric-dependent PBE0, 6 runs (108 atoms): 447 to 866 s each on 16 vCPUs (AMD EPYC).", "melt and quench of the insulator on the channel with PET-MAD, 10 runs (280 atoms): 1,397 to 1,761 s each on 16 vCPUs (AMD EPYC).", "r²SCAN relaxation of the stack in our DFT code, 10 runs (376 atoms): 265 to 769 s each on 16 vCPUs (AMD EPYC, Intel Xeon)."]}